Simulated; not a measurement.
{"formula": "ZnFe2(SO4)4·14H2O", "space_group": "P-1", "property": "relaxed structure and formation energy", "method": {"name": "r²SCAN+U+rVV10 (U = 2.5 eV on Fe)", "program": "dft", "known_error": "On molecular and organic crystals with hydrogen in our tests, none with a Hubbard U, it put 14 formation energies 0.1 eV per atom below their measured enthalpies, and made volumes 5% too small, on average. Its competing phases and elements may have used any of our builds. Put on one zero, their energies agreed within 0.13 meV per atom in nine of ten, but about one magnetic run in fifty ended in another state."}, "notes": ["The hull is built from a list of measured and predicted phases of these elements, in the same method. Most of those were relaxed by a learned potential and then loosely by DFT, which in a few left the potential's cell as it was.", "The energies of the metals with a U, and of O₂, F₂ and Cl₂, each have a shift that is fitted to measured formation enthalpies.", "The formation energy leaves out zero-point energy, which matters with so much hydrogen.", "A label such as H1 counts that element's sites, in the structure's order.", "Our list of phases has no other structure of this formula, so none was compared.", "In our tests on oxides, the gap in r²SCAN with a U missed measured ones by 0.5 eV on average, and was about as often too wide as too narrow.", "r²SCAN+U+rVV10 can choose the wrong magnetic order, or give one to a crystal that really has none."], "caution": "Some of these results are doubtful; see the notes after them.", "structure": {"cell": {"a": 6.355, "b": 6.267, "c": 14.896, "alpha": 87.03, "beta": 91.93, "gamma": 79.75}, "sites": [["Zn", "1a", 0, 0, 0], ["Fe", "2i", 0.3979, 0.3483, 0.3168], ["H", "2i", -0.0007, 0.7578, 0.1631], ["H", "2i", 0.0241, 0.3801, 0.2341], ["H", "2i", 0.0891, 0.138, 0.2756], ["H", "2i", 0.165, 0.2493, 0.111], ["H", "2i", 0.1901, 0.3444, 0.0119], ["H", "2i", 0.189, 0.3133, 0.4754], ["H", "2i", 0.2269, 0.8206, 0.1454], ["H", "2i", 0.2464, 0.5007, 0.6211], ["H", "2i", 0.2955, 0.9922, 0.6768], ["H", "2i", 0.2858, 0.0822, 0.4432], ["H", "2i", 0.3049, 0.6833, 0.5524], ["H", "2i", 0.3404, 0.7359, 0.9488], ["H", "2i", 0.3912, 0.9693, 0.9236], ["H", "2i", 0.4767, 0.0494, 0.7419], ["S", "2i", 0.0934, 0.7723, 0.3855], ["S", "2i", 0.3714, 0.4019, 0.8378], ["O", "2i", 0.0239, 0.0316, 0.665], ["O", "2i", 0.0542, 0.3614, 0.5779], ["O", "2i", 0.0754, 0.8494, 0.1262], ["O", "2i", 0.1009, 0.2699, 0.0505], ["O", "2i", 0.1713, 0.4126, 0.7829], ["O", "2i", 0.1484, 0.2585, 0.2453], ["O", "2i", 0.2303, 0.8338, 0.4583], ["O", "2i", 0.2348, 0.6448, 0.3206], ["O", "2i", 0.2933, 0.2388, 0.4352], ["O", "2i", 0.3151, 0.8877, 0.9644], ["O", "2i", 0.3348, 0.455, 0.9307], ["O", "2i", 0.3451, 0.6025, 0.6113], ["O", "2i", 0.4522, 0.9672, 0.6884], ["O", "2i", 0.4939, 0.5672, 0.7989], ["O", "2i", 0.5006, 0.1809, 0.8336]], "relaxed_in": "r²SCAN+U+rVV10 (U = 2.5 eV on Fe)", "before_relaxation": {"source": "a calculated one from the Materials Project", "space_group": "P-1", "cell": {"a": 6.378, "b": 6.512, "c": 15.558, "alpha": 85.68, "beta": 89.97, "gamma": 79.53}, "sites": [["Zn", "1a", 0, 0, 0], ["Fe", "2i", 0.4066, 0.3363, 0.3201], ["H", "2i", 0.0098, 0.7503, 0.1569], ["H", "2i", 0.0321, 0.3771, 0.2399], ["H", "2i", 0.0971, 0.1365, 0.2795], ["H", "2i", 0.1518, 0.2587, 0.1073], ["H", "2i", 0.2008, 0.3391, 0.0107], ["H", "2i", 0.2074, 0.2827, 0.4771], ["H", "2i", 0.2395, 0.8155, 0.1391], ["H", "2i", 0.2462, 0.5127, 0.6162], ["H", "2i", 0.2799, 0.9961, 0.6844], ["H", "2i", 0.2817, 0.061, 0.4388], ["H", "2i", 0.3028, 0.695, 0.5505], ["H", "2i", 0.3231, 0.7366, 0.9369], ["H", "2i", 0.3713, 0.9651, 0.9077], ["H", "2i", 0.4643, 0.0463, 0.7453], ["S", "2i", 0.0897, 0.7618, 0.3867], ["S", "2i", 0.3603, 0.4052, 0.834], ["O", "2i", 0.0087, 0.0518, 0.6702], ["O", "2i", 0.0758, 0.3479, 0.5756], ["O", "2i", 0.0921, 0.8297, 0.1172], ["O", "2i", 0.1112, 0.2595, 0.0469], ["O", "2i", 0.1547, 0.4153, 0.7874], ["O", "2i", 0.1559, 0.2574, 0.251], ["O", "2i", 0.2213, 0.8265, 0.4554], ["O", "2i", 0.2362, 0.6181, 0.3318], ["O", "2i", 0.2991, 0.2118, 0.4325], ["O", "2i", 0.3057, 0.8836, 0.952], ["O", "2i", 0.3329, 0.4603, 0.9236], ["O", "2i", 0.3351, 0.6228, 0.6094], ["O", "2i", 0.437, 0.9634, 0.6961], ["O", "2i", 0.4791, 0.5636, 0.7895], ["O", "2i", 0.4885, 0.1891, 0.8301]]}}, "values": {"formation_energy_eV_per_atom": -1.283, "energy_above_hull_meV_per_atom": 1, "band_gap_eV": 2.56, "gap_is_direct": true, "least_direct_gap_eV": 2.56, "density_g_per_cm3": 2.32, "volume_Å3_per_atom": 8.96, "magnetic_order": "antiferromagnetic", "kind_of_order_is_decided_in_this_method": false, "net_moment_μB_per_formula_unit": 0.0, "dimensions_of_bonding": 0, "is_polar": false, "nearest_neighbours_Å": {"H–O": 0.97, "S–O": 1.46, "Fe–O": 1.96, "Zn–O": 2.06}, "neighbours": {"Zn": "6 O (2 at 2.06, 2 at 2.08 and 2 at 2.10 Å) [ZnO₆ octahedron, angles 87 to 93°]", "Fe": "6 O at 1.96 to 2.06 Å [FeO₆ octahedron, angles 84 to 96°]", "H1, H6 and H12": "1 O at 0.97 to 0.98 Å, facing 1 O at 1.79 to 1.83 Å (O–H···O 157 to 171°)", "H2, H3, H5, H7, H8, H9, H10, H11 and H14": "1 O at 0.98 to 1.00 Å, facing 1 O at 1.63 to 1.75 Å (O–H···O 149 to 177°)", "H4 and H13": "1 O at 0.97 Å, facing 1 O at 2.01 to 2.06 Å (O–H···O 152 to 170°)", "S1 and S2": "4 O at 1.46 to 1.51 Å", "O1, O2, O5, O7, O11 and O15": "1 S at 1.46 to 1.48 Å", "O3, O4 and O10": "2 H at 0.97 to 0.98 Å (109° apart) and 1 Zn at 2.06 to 2.10 Å", "O6, O9, O12 and O13": "2 H at 0.98 to 1.00 Å (105 to 108° apart) and 1 Fe at 2.00 to 2.06 Å", "O8 and O14": "1 S at 1.50 to 1.51 Å and 1 Fe at 1.96 Å (S–O–Fe 137 to 139°)"}, "lowest_mixture_of_other_formulas": [{"formula": "Fe2(SO4)3·11H2O", "space_group": "P-1", "share_of_atoms": 0.769, "formation_energy_eV_per_atom": -1.269}, {"formula": "ZnSO4·4H2O", "space_group": "P2_1/c", "share_of_atoms": 0.185, "formation_energy_eV_per_atom": -1.293, "structure_is_from": "the Materials Project"}, {"formula": "ZnSO4·H2O", "space_group": "C2/c", "share_of_atoms": 0.046, "formation_energy_eV_per_atom": -1.498, "structure_is_from": "the Materials Project"}], "energy_above_that_mixture_meV_per_atom": 1}, "measured": ["Measured: density 2.201 g/cm³ (lishizhenite, from unit cell).", "Measured: density 2.206 g/cm³ (lishizhenite)."], "notes_on_the_results": {"notes": ["DFT reaches this structure both by itself and after a learned potential has taken the relaxation's first steps. No distortion of lower symmetry was looked for, except any that an order of spins or orbitals brings, so the crystal may be unstable against one.", "The lowest orders that were compared lie within 1 meV per magnetic atom of each other, so in this method the crystal would order only below about 10 K, if at all, unless other pairs of spins couple more strongly.", "Through its 6 O, Zn shares no corner. Through its 6 O, Fe shares corners with 2 S. Through its 4 O, each S shares a corner with 1 Fe.", "The strongest bonds, judged by their lengths, form separate FeH₈S₂O₁₂ and ZnO₆H₁₂ groups, and the shortest contact between those is H–O at 1.63 Å. That joins two of one kind of part, and not parts of different kinds. Between atoms other than H it is O–O at 2.62 Å.", "The formation energy is relative to hcp Zn, Fe's fitted energy, H₂ molecules, orthorhombic S₈ and O₂'s fitted energy.", "The relaxed crystal is itself among the listed phases, one from the Materials Project, and the Materials Project or the COD lists a sample in its space group.", "The magnetic order is undecided, since the lowest states are too close to rank with confidence.", "Occupations of the d shells' natural orbitals, out of 1 for each spin, with U = 2.5 eV on Fe: Fe, majority 1.00 × 3, 0.99 × 2 and minority 0.23, 0.22, 0.09, 0.08, 0.06.", "The band gap is direct, at the zone-boundary point k = (0.5, 0.5, 0). The conduction bands are as low at the zone-boundary point k = (0, 0.5, 0), to within 0.01 eV. Here k is in the reciprocal axes of the conventional cell."]}, "run_times": {"relaxation_and_ground_state": ["The learned potential PET-OMat, first guess at the structure, which DFT may not use (65 atoms): 26 s on 4 vCPUs (AMD EPYC).", "r²SCAN+U+rVV10 single point, 26 runs: from 10 s (65 atoms, 18 k-points, light settings) to 60 s (65 atoms, 18 k-points, spin-polarised) on 16 vCPUs, summing to 10 min.", "r²SCAN+U+rVV10 relaxation, 4 runs (65 atoms, spin-polarised): from 51 s to 1.9 min (both of those: 72 k-points, 2 steps) on 16 vCPUs, summing to 5.3 min.", "r²SCAN+U+rVV10 single point with band energies, 2 runs (65 atoms, 72 k-points, spin-polarised): 2.2 min (bands at 46 k-points) and 3.8 min (bands at 82 k-points) on 16 vCPUs (AMD EPYC).", "Together these used 5.7 vCPU-hours."]}}